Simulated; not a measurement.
{"series": "Binding of F⁻, to give Mo(III) with n × fluoride, at a net charge of +3 − n", "what_changes": "the number of ligands, n", "about": "These values are gathered from the members' own records, and the series may have further members that aren't given here. A pair of members is compared in the methods that have both. The methods disagree on it if two put it in opposite orders, each by more than any stated margin, and it's otherwise too close to tell if one is within that margin. Signs are counted likewise. A percentage is null where the mean size is within the margin. Agreement between methods doesn't show that they're right.", "quantities": [{"quantity": "log₁₀ K of binding, with 12 outer waters", "methods_and_checks": ["Single points in def2-TZVPD and SMD water, with any CCSD(T) in a local approximation (DLPNO) and near its basis limit, on B3LYP-D4's structures and vibrations of the lowest forms that a learned potential proposed, at 25 °C. Any CCSD(T) has ωB97M-V's outer waters. All methods share their arrangements, which scatter by about 6 kJ/mol a solute, so small differences between members may be chance. Against 553 binding constants that were measured, or follow from measured constants, ωB97M-V's values with 12 outer waters were 2.5 powers of ten off on average (50% of their mean size), with a mean error of +1.8. The other methods' average misses were: PBE0-D3(BJ) 3.3, r²SCAN-D4 2.9, CCSD(T) 2.5 (on 131). Between like-charged cases that differ only in the ion or the ligand, the 2741 changes were off by 67% of their measured mean size, and 92% of the 1754 of a power of ten or more had the right sign. Within one oxidation state, the 2708 changes were off by 67% of their measured mean size, and 92% of the 1736 of a power of ten or more had the right sign. The check of ωB97M-V, whose marks were 2 powers of ten, 50% and 85%, was missed."], "members": [{"member": "n = 1", "note": "[Mo(H₂O)₆]³⁺ + F⁻ ⇌ [MoF(H₂O)₅]²⁺ + H₂O.", "ωB97M-V": 4.7, "PBE0-D3(BJ)": 4.4, "r²SCAN-D4": 4.4}, {"member": "n = 2", "note": "[MoF(H₂O)₅]²⁺ + F⁻ ⇌ [MoF₂(H₂O)₄]⁺ + H₂O.", "ωB97M-V": 3.4, "PBE0-D3(BJ)": 2.7, "r²SCAN-D4": 2.7}, {"member": "n = 3", "note": "[MoF₂(H₂O)₄]⁺ + F⁻ ⇌ [MoF₃(H₂O)₃] + H₂O.", "ωB97M-V": 3.5, "PBE0-D3(BJ)": 3.3, "r²SCAN-D4": 3.9}, {"member": "n = 4", "note": "[MoF₃(H₂O)₃] + F⁻ ⇌ [MoF₄(H₂O)₂]⁻ + H₂O.", "ωB97M-V": -1.3, "PBE0-D3(BJ)": -2.1, "r²SCAN-D4": -2.0}, {"member": "n = 5", "note": "[MoF₄(H₂O)₂]⁻ + F⁻ ⇌ [MoF₅(H₂O)]²⁻ + H₂O.", "ωB97M-V": -2.1, "PBE0-D3(BJ)": -2.6, "r²SCAN-D4": -3.0}, {"member": "n = 6", "note": "[MoF₅(H₂O)]²⁻ + F⁻ ⇌ [MoF₆]³⁻ + H₂O.", "ωB97M-V": -0.7, "PBE0-D3(BJ)": -1.9, "r²SCAN-D4": -1.3}], "agreement": {"margin": 0.5, "all methods": {"on_each_member's_sign": {"agree": 6, "disagree": 0}, "on_each_pair's_order": {"agree": 11, "disagree": 0, "too_close_to_tell": 4}}, "PBE0-D3(BJ) against ωB97M-V": {"on_each_member's_sign": {"agree": 6, "disagree": 0}, "on_each_pair's_order": {"agree": 12, "disagree": 0, "too_close_to_tell": 3}, "mean_difference": -0.617, "mean_absolute_difference_as_percent_of_the_mean_size": 23.6, "mean_absolute_difference_in_changes_between_members_as_percent_of_their_mean_size": 12.8}, "r²SCAN-D4 against ωB97M-V": {"on_each_member's_sign": {"agree": 6, "disagree": 0}, "on_each_pair's_order": {"agree": 13, "disagree": 0, "too_close_to_tell": 2}, "mean_difference": -0.467, "mean_absolute_difference_as_percent_of_the_mean_size": 22.9, "mean_absolute_difference_in_changes_between_members_as_percent_of_their_mean_size": 14.9}}}, {"quantity": "log₁₀ K of binding, with no outer waters", "methods_and_checks": ["Single points in def2-TZVPD and SMD water, with any CCSD(T) in a local approximation (DLPNO) and near its basis limit, on B3LYP-D4's structures and vibrations of the lowest forms that a learned potential proposed, at 25 °C. Each species' form was chosen by ωB97M-V, allowing for outer waters, and so needn't be its lowest without them, or in another method. Against 553 binding constants that were measured, or follow from measured constants, ωB97M-V's values with no outer waters were 9.3 powers of ten off on average (185% of their mean size), with a mean error of +9.3. The other methods' average misses were: PBE0-D3(BJ) 10.0, r²SCAN-D4 10.1, LC-ωPBE-D3(BJ) 10.4, CCSD(T) 9.1 (on 188). Between like-charged cases that differ only in the ion or the ligand, the 2741 changes were off by 121% of their measured mean size, and 93% of the 1754 of a power of ten or more had the right sign. Within one oxidation state, the 2708 changes were off by 120% of their measured mean size, and 93% of the 1736 of a power of ten or more had the right sign. The check of ωB97M-V, whose marks were 2 powers of ten, 50% and 85%, was missed."], "members": [{"member": "n = 1", "note": "[Mo(H₂O)₆]³⁺ + F⁻ ⇌ [MoF(H₂O)₅]²⁺ + H₂O.", "ωB97M-V": 22.0, "PBE0-D3(BJ)": 22.1, "r²SCAN-D4": 23.6, "LC-ωPBE-D3(BJ)": 21.0}, {"member": "n = 2", "note": "[MoF(H₂O)₅]²⁺ + F⁻ ⇌ [MoF₂(H₂O)₄]⁺ + H₂O.", "ωB97M-V": 19.2, "PBE0-D3(BJ)": 19.1, "r²SCAN-D4": 20.6, "LC-ωPBE-D3(BJ)": 18.2}, {"member": "n = 3", "note": "[MoF₂(H₂O)₄]⁺ + F⁻ ⇌ [MoF₃(H₂O)₃] + H₂O.", "ωB97M-V": 15.5, "PBE0-D3(BJ)": 15.5, "r²SCAN-D4": 16.8, "LC-ωPBE-D3(BJ)": 14.7}, {"member": "n = 4", "note": "[MoF₃(H₂O)₃] + F⁻ ⇌ [MoF₄(H₂O)₂]⁻ + H₂O.", "ωB97M-V": 13.5, "PBE0-D3(BJ)": 13.1, "r²SCAN-D4": 14.3, "LC-ωPBE-D3(BJ)": 12.7}, {"member": "n = 5", "note": "[MoF₄(H₂O)₂]⁻ + F⁻ ⇌ [MoF₅(H₂O)]²⁻ + H₂O.", "ωB97M-V": 10.9, "PBE0-D3(BJ)": 10.5, "r²SCAN-D4": 11.6, "LC-ωPBE-D3(BJ)": 10.2}, {"member": "n = 6", "note": "[MoF₅(H₂O)]²⁻ + F⁻ ⇌ [MoF₆]³⁻ + H₂O.", "ωB97M-V": 8.2, "PBE0-D3(BJ)": 7.7, "r²SCAN-D4": 8.7, "LC-ωPBE-D3(BJ)": 7.5}], "agreement": {"margin": 0.5, "all methods": {"on_each_member's_sign": {"agree": 6, "disagree": 0}, "on_each_pair's_order": {"agree": 15, "disagree": 0}}, "PBE0-D3(BJ) against ωB97M-V": {"on_each_member's_sign": {"agree": 6, "disagree": 0}, "on_each_pair's_order": {"agree": 15, "disagree": 0}, "mean_difference": -0.217, "mean_absolute_difference_as_percent_of_the_mean_size": 1.7, "mean_absolute_difference_in_changes_between_members_as_percent_of_their_mean_size": 4.7}, "r²SCAN-D4 against ωB97M-V": {"on_each_member's_sign": {"agree": 6, "disagree": 0}, "on_each_pair's_order": {"agree": 15, "disagree": 0}, "mean_difference": 1.05, "mean_absolute_difference_as_percent_of_the_mean_size": 7.1, "mean_absolute_difference_in_changes_between_members_as_percent_of_their_mean_size": 8.4}, "LC-ωPBE-D3(BJ) against ωB97M-V": {"on_each_member's_sign": {"agree": 6, "disagree": 0}, "on_each_pair's_order": {"agree": 15, "disagree": 0}, "mean_difference": -0.833, "mean_absolute_difference_as_percent_of_the_mean_size": 5.6, "mean_absolute_difference_in_changes_between_members_as_percent_of_their_mean_size": 2.5}}}, {"quantity": "the product's shortest bond from the centre to that ligand, in Å", "methods_and_checks": ["B3LYP-D4 in C-PCM water, with no outer waters. Each species' form was chosen by ωB97M-V, allowing for outer waters, and so needn't be its lowest without them, or in another method."], "members": [{"member": "n = 1", "note": "In [MoF(H₂O)₅]²⁺.", "B3LYP-D4": 1.97}, {"member": "n = 2", "note": "In [MoF₂(H₂O)₄]⁺.", "B3LYP-D4": 1.987}, {"member": "n = 3", "note": "In [MoF₃(H₂O)₃].", "B3LYP-D4": 2.005}, {"member": "n = 4", "note": "In [MoF₄(H₂O)₂]⁻.", "B3LYP-D4": 2.022}, {"member": "n = 5", "note": "In [MoF₅(H₂O)]²⁻.", "B3LYP-D4": 2.039}, {"member": "n = 6", "note": "In [MoF₆]³⁻.", "B3LYP-D4": 2.082}]}]}